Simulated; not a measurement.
{"formula": "C6H9AsO6", "space_group": "R3c", "property": "band gap under pressure", "method": {"name": "r²SCAN+rVV10, from cells of slightly less and more volume with the shape and atoms relaxed, at 0 K", "program": "dft", "known_error": "In our tests of r²SCAN on nine mostly stiff crystals without moments, the gap's dE/d ln V was on average 1.0 eV from the measured one and its dE/dP 7 meV per GPa, though a soft crystal's error per GPa can be many times that."}, "notes": ["Its molecules, chains or layers are only weakly bound to one another, so the modulus, and any slope per GPa, is rough.", "The remaining notes are on the crystal's structure and ground state.", "In a crystal of molecules, the gap in r²SCAN+rVV10 was typically 35 to 45% narrower than by G₀W₀ in our tests."], "caution": "Some of these results are doubtful; see the notes after them.", "structure": {"cell": {"a": 12.818, "c": 9.26}, "sites": [["C", "18b", -0.0016, 0.4506, 0], ["C", "18b", 0.1047, 0.2263, 0.4089], ["H", "18b", 0.0082, 0.4687, 0.884], ["H", "18b", -0.006, 0.3639, 0.0153], ["H", "18b", 0.1975, 0.415, 0.3745], ["As", "6a", 0, 0, 0.4827], ["O", "18b", 0.0104, 0.1226, 0.3658], ["O", "18b", 0.0549, 0.2254, 0.0042]], "relaxed_in": "r²SCAN+rVV10", "starting_structure": "a measured one from the Crystallography Open Database"}, "values": {"gap_slope_with_pressure_meV_per_GPa": 2.4, "gap_slope_with_log_volume_eV": -0.03, "least_direct_gap_slope_with_log_volume_eV": 0.47, "hydrostatic_bulk_modulus_GPa": 12.0}, "ground_state": {"method": "r²SCAN+rVV10", "program": "dft", "energy_above_hull_meV_per_atom": 145, "band_gap_eV": 5.13, "magnetic_order": "none"}, "notes_on_the_results": {"notes": ["With 2% less and more volume (steps of 0.02 in ln V), and the shape and atoms relaxed, the pressure changes by +0.26 and −0.22 GPa, which is a bulk modulus of 12.0 GPa. Each 1% of volume changes a by 0.27% and c by 0.45%.", "The r²SCAN+rVV10 gap changes by 0 meV when squeezed and by −1 meV when stretched, so dE/d ln V is −0.03 eV and dE/dP is 2.4 meV per GPa.", "The least direct gap changes by −10 meV when squeezed and by +9 meV when stretched, so its dE/d ln V is 0.47 eV and its dE/dP is −39.4 meV per GPa.", "A slope of under 1 eV in the volume is within the method's error, so even its sign is unsure.", "The remaining notes are on the crystal's structure and ground state.", "Its volume ends 9% smaller than in the measured structure from which it began. The calculation leaves out thermal and zero-point expansion."]}, "run_times": {"this_property": ["r²SCAN+rVV10 relaxation in a fixed cell, 7 runs (44 atoms, 100 k-points): from 15 s (1 step) to 48 s (6 steps) on 16 vCPUs, summing to 3.4 min.", "r²SCAN+rVV10 single point with band energies, 3 runs (44 atoms, 3×3×3 k-mesh, bands at 25 k-points): 8 to 16 s each on 16 vCPUs, summing to 32 s.", "Together these used 63 vCPU-minutes."]}}